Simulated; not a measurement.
{"formula": "HfMnPt2", "space_group": "P4/mmm", "property": "optical response and colour of a metal", "method": {"name": "r²SCAN", "program": "dft", "known_error": "In our tests on 21 metals, its reflectance near 633 nm missed the measured one by 4 percentage points in the median, but by 19 to 28 in copper, TiN and AuAl₂, and in an earlier test by 38 in VN."}, "notes": ["The spectrum is that of independent particles, without local fields or spin–orbit coupling. The free electrons' damping isn't calculated, but taken as 0.1 eV. The transitions between bands are smeared by 0.1 eV, and their lifetimes, which would smooth peaks and dips, are left out.", "A reflectance is a flat surface's at normal incidence, and the colour is that of its mirror reflection in daylight. They and ε are means over polarisations. The film is free-standing and has that mean ε, and the sunlight is AM1.5G. The sphere is far smaller than the wavelength, and a value for a range is a mean over photon energy.", "These are the figures of the magnetic order that is given, and can change much with that order. The plasma energy and colour can be far off if the moments are false.", "The lowest plasmon is taken as the first energy at which ε₁ rises through zero with an ε₂ under 2, or under 5 if that zero is sharp. The strongest peak of energy loss can lie far higher. Over 8 eV ε₁ often grazes zero, so the plasmon can be many eV wide, and another zero could have counted. Its energy hasn't been tested against measurement.", "The remaining notes are on the crystal's structure and ground state.", "r²SCAN can give a metal moments that are too large, or that the real one lacks, and can choose the wrong order."], "caution": "The crystal's structure or ground state is in some doubt; see the notes after the results.", "values": {"unscreened_plasma_energy_of_free_electrons_eV": 2.6, "least_unscreened_plasma_energy_over_polarisations_eV": 2.53, "polarisation_of_plasmon_and_onset": "none, as they are those of the mean ε", "lowest_plasmon_eV": 13.62, "interband_onset_eV": null, "reflectance_percent": {"450 nm": 51, "550 nm": 51, "633 nm": 54, "650 nm": 54}, "permittivity_at_633_nm": {"ε1": 4.3, "ε2": 24}, "interband_ε2": {"0.5 eV": 27, "0.75 eV": 36, "1 eV": 54, "1.25 eV": 34, "1.5 eV": 27, "2 eV": 23, "3 eV": 16, "5 eV": 11}, "colour_CIELAB": {"L*": 77, "a*": 2, "b*": 1, "C*": 3}, "sunlight_absorbed_by_an_opaque_piece_percent": 44, "daylight_through_a_10_nm_film_percent": 22, "width_of_hyperbolic_range_eV": 0.0, "absorption_of_a_small_sphere_in_water_um2_per_um3": {"400 to 700 nm": 12, "700 to 1350 nm": 4.1}, "mean_interband_ε2_from_800_to_2500_nm": 37}, "structure": {"cell": {"a": 4.09, "c": 3.853}, "sites": [["Hf", "1a", 0, 0, 0], ["Mn", "1c", 0.5, 0.5, 0], ["Pt", "2e", 0, 0.5, 0.5]], "relaxed_in": "r²SCAN", "starting_structure": "a calculated one from the Alexandria database"}, "ground_state": {"method": "r²SCAN", "program": "dft", "energy_above_hull_meV_per_atom": 93, "magnetic_order": "antiferromagnetic"}, "notes_on_the_results": {"notes": ["The free electrons' plasma energy is 2.60 eV (2.6 across c and 2.5 along c). The mean ε₁ first rises through zero at 0.40 eV, but with an ε₂ of 38 that is too damped to count as a plasmon. The lowest zero that is sharp, or has little loss, is the plasmon at 13.62 eV.", "Up to 8 eV, the mean ε₂ of the transitions between bands has a local peak of 54 at 1.0 eV. It is already over 1 at 0.3 eV, the lowest energy that is looked at, so no onset is given. A clear window, in which it stays under 1 just above the plasmon, is looked for only where the plasmon lies under 5 eV.", "At 633 nm, by axis, ε is 6.6 + 22i across c and −0.35 + 26i along c. Depending on the polarisation, it reflects 52% across c and 58% along c, a contrast of 6 points.", "The absorption of a small sphere of it in water has no strong, clear peak between 0.5 and 5 eV, but rises to 46 μm² per μm³ by 5 eV. The sphere's plasmon needs ε₁ near −3.5 and a small ε₂.", "From 4.03 eV to 5.96 eV, ε₁ is negative for one polarisation and positive for another, and that is the widest of several such stretches. But to count as hyperbolic it has to be larger in size than ε₂ in both, and no such range is 0.05 eV wide. Within that stretch it comes nearest at 5.32 eV, where ε is −1.4 + 9.1i across c and 1.6 + 10i along c.", "The remaining notes are on the crystal's structure and ground state.", "Against the structure on which the magnetic orders were first compared, the lowest one's relaxation strains the crystal by up to 1.8%."]}, "run_times": {"this_property": ["r²SCAN single point with independent-particle optics (8 atoms, 648 k-points, 324-point k-mesh for the optics, 159 bands, k·p interpolation between the k-points, spin-polarised): 5.2 min on 4 vCPUs (AMD EPYC)."]}}